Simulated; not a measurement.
{"formula": "La3CoIn", "space_group": "P6_3/mmc", "property": "orbital make-up of the electronic states", "method": {"name": "r²SCAN, with Löwdin's projections of the states", "program": "our DFT code", "known_error": "In our tests on 61 crystals, our DFT code and VASP agreed within 0.05 eV on a centre and 1 point on a share nine times in ten, but another choice of orbitals often changes a share by 10 to 60% of itself, and typically moves a centre by 0.1 eV, or by 0.3 for an early metal's d and 0.7 for a metal's p."}, "notes": ["Our DFT code projects the states on free atoms' orbitals, made orthogonal by Löwdin's method, and our own script averages over energy, so counts and shares are approximate.", "A shell's centre is the mean energy of the middle 80% of its filled states, over all its element's atoms, and its marks are the means around their 10% and 90% points. Its count includes its share of the bonds, so a formally empty shell has one too.", "Energies are from the Fermi level, and states are counted down to −12 eV, or −17 for La 5d, In 5s and In 5p. A shell may have gaps between its marks, so its centre is a mean and needn't be a level. Weight in a distant band can pull a mark far out, and the centre too.", "Densities of states are of both spins, and are converged to about 5%, except beside narrow peaks and in dips. Those at the Fermi level are averaged over about 0.1 eV, so beside a steep edge they take in its tail.", "The rest of the states lies in shells that aren't named, such as most elements' outer s, or in no orbital, as between the atoms. Most metals' empty p shells aren't projected on, so their neighbours' counts and shares take in part of that weight.", "The d shell of La is wide enough to take in part of the neighbours' states, so its weight in the filled states and at the Fermi level can be too high.", "The f shell of La is empty in the free atom, so its count is mixed in from other states, and its weight in the filled states and at the Fermi level depends much on the projection.", "These states are calculated without spin–orbit coupling, which would split In 5p.", "The remaining notes are on the crystal's structure and ground state.", "r²SCAN puts the magnetic metals Cr, Fe and Co too low in energy beside many of their compounds, so one that has been made can seem unstable, most of all where that element is among its competing phases."], "caution": "The crystal's structure or ground state is in some doubt; see the notes after the results.", "values": {"filled_shells": {"La 5d": {"electrons_per_atom": 2.3, "centre_eV": -1.72, "lower_mark_eV": -3.9, "upper_mark_eV": -0.4}, "La 4f": {"electrons_per_atom": 0.2, "centre_eV": -1.37, "lower_mark_eV": -2.6, "upper_mark_eV": -0.3}, "Co 3d": {"electrons_per_atom": 7.9, "centre_eV": -1.96, "lower_mark_eV": -2.6, "upper_mark_eV": -1.2}, "In 5s": {"electrons_per_atom": 1.2, "centre_eV": -5.29, "lower_mark_eV": -5.6, "upper_mark_eV": -4.1}, "In 5p": {"electrons_per_atom": 2.2, "centre_eV": -1.22, "lower_mark_eV": -2.3, "upper_mark_eV": -0.5}}, "states_at_the_fermi_level_per_eV_per_atom": 0.71, "mean_states_per_eV_per_atom_in_ranges_from_the_fermi_level": {"−1.5 to 0 eV": 0.9, "−0.3 to 0 eV": 0.61, "0 to 0.3 eV": 0.88, "0 to 1.5 eV": 1.19}, "shares_at_the_fermi_level_percent": {"La 5d": 64, "In 5p": 10, "La 4f": 8, "Co 3d": 5, "In 5s": 1, "the rest": 12}, "states_at_the_fermi_level_per_eV_per_atom_of_its_element": {"La 5d": 0.76, "La 4f": 0.1, "Co 3d": 0.18, "In 5s": 0.043, "In 5p": 0.34}}, "structure": {"cell": {"a": 7.614, "c": 5.677}, "sites": [["La", "6h", 0.8217, 0.6434, 0.25], ["Co", "2a", 0, 0, 0], ["In", "2c", "1/3", "2/3", 0.25]], "relaxed_in": "r²SCAN", "starting_structure": "a guess, made by putting other elements into another crystal's structure, and relaxing or resizing it with learned potentials"}, "ground_state": {"method": "r²SCAN", "program": "our DFT code", "energy_above_hull_meV_per_atom": 1, "magnetic_order": "none"}, "notes_on_the_results": {"notes": ["Within 1.5 eV of the Fermi level the density of states, per eV and atom and averaged over about 0.1 eV, is highest (1.67) at +0.75 eV. Within 1.5 eV of the Fermi level it is lowest (0.38) at −0.40 eV.", "The remaining notes are on the crystal's structure and ground state.", "Learned potentials relaxed some other structures of this formula and put them higher, and DFT didn't calculate them, so one may still be lower."]}, "run_times": {"this_property": ["Our DFT code, r²SCAN single point with density of states (10 atoms, 6×6×6 k-mesh, 1,200-point k-mesh for the density of states): 27 s on 16 vCPUs (AMD EPYC)."]}}